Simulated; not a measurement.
{"formula": "Mg3InGa4", "space_group": "Pmma", "property": "optical response and colour of a metal", "method": {"name": "r²SCAN", "program": "dft", "known_error": "In our tests on 21 metals, its reflectance near 633 nm missed the measured one by 4 percentage points in the median, but by 19 to 28 in copper, TiN and AuAl₂, and in an earlier test by 38 in VN."}, "notes": ["The spectrum is that of independent particles, without local fields or spin–orbit coupling. The free electrons' damping isn't calculated, but taken as 0.1 eV. The transitions between bands are smeared by 0.1 eV, and their lifetimes, which would smooth peaks and dips, are left out.", "A reflectance is a flat surface's at normal incidence, and the colour is that of its mirror reflection in daylight. They and ε are means over polarisations. The film is free-standing and has that mean ε, and the sunlight is AM1.5G. The sphere is far smaller than the wavelength, and a value for a range is a mean over photon energy.", "The lowest plasmon is taken as the first energy at which ε₁ rises through zero with an ε₂ under 2, or under 5 if that zero is sharp. The strongest peak of energy loss can lie far higher. Over 8 eV ε₁ often grazes zero, so the plasmon can be many eV wide, and another zero could have counted. Its energy hasn't been tested against measurement."], "structure": {"cell": {"a": 9.845, "b": 6.156, "c": 5.133}, "sites": [["Mg", "2a", 0, 0, 0], ["Mg", "2e", 0.25, 0, 0.3663], ["Mg", "2f", 0.25, 0.5, 0.3688], ["In", "2b", 0, 0.5, 0], ["Ga", "4h", 0, 0.2375, 0.5], ["Ga", "4k", 0.25, 0.2401, 0.8535]], "relaxed_in": "r²SCAN", "starting_structure": "a calculated one from the Alexandria database"}, "values": {"unscreened_plasma_energy_of_free_electrons_eV": 7.53, "least_unscreened_plasma_energy_over_polarisations_eV": 6.79, "polarisation_of_plasmon_and_onset": "along b", "lowest_plasmon_eV": 12.82, "interband_onset_eV": null, "reflectance_percent": {"450 nm": 85, "550 nm": 85, "633 nm": 85, "650 nm": 86}, "permittivity_at_633_nm": {"ε1": -35, "ε2": 21}, "interband_ε2": {"0.5 eV": 227, "0.75 eV": 105, "1 eV": 57, "1.25 eV": 37, "1.5 eV": 30, "2 eV": 20, "3 eV": 7.8, "5 eV": 1.5}, "plasmonic_quality_−ε1/ε2_at_633_nm": 1.6, "colour_CIELAB": {"L*": 94, "a*": 0, "b*": 0, "C*": 0}, "sunlight_absorbed_by_an_opaque_piece_percent": 12, "daylight_through_a_10_nm_film_percent": 13, "width_of_hyperbolic_range_eV": 0.0, "absorption_of_a_small_sphere_in_water_um2_per_um3": {"400 to 700 nm": 5.1, "700 to 1350 nm": 1.1}, "mean_interband_ε2_from_800_to_2500_nm": 76}, "ground_state": {"method": "r²SCAN", "program": "dft", "energy_above_hull_meV_per_atom": 103, "magnetic_order": "none"}, "notes_on_the_results": {"notes": ["The free electrons' plasma energy is 7.53 eV (7.4 along a, 8.3 along b and 6.8 along c). The plasmon is given for light polarised along b, where the crystal conducts best. With the transitions between bands, the lowest plasmon lies at 12.82 eV, where that polarisation's ε₁ rises through zero and ε₂, with the free electrons' part, is 0.07.", "For light polarised along b, the ε₂ of the transitions between bands is already over 1 at 0.3 eV, the lowest energy that is looked at, so no onset is given. A clear window, in which it stays under 1 just above the plasmon, is looked for only where the plasmon lies under 5 eV.", "At 633 nm, depending on the polarisation, it reflects 86% along a, 89% along b and 81% along c, a contrast of 8 points.", "The absorption of a small sphere of it in water has no strong, clear peak between 0.5 and 5 eV, but rises to 54 μm² per μm³ by 5 eV. The sphere's plasmon needs ε₁ near −3.5 and a small ε₂."]}, "run_times": {"this_property": ["r²SCAN single point with independent-particle optics (16 atoms, 180 k-points, 90-point k-mesh for the optics, 188 bands, k·p interpolation between the k-points): 5.0 min on 4 vCPUs (Intel Xeon)."]}}